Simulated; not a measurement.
{"formula": "CaMgSi2O6", "space_group": "C2/c", "property": "relaxed structure and ground state", "method": {"name": "r²SCAN", "program": "dft", "in_general": "The crystal is relaxed with density functional theory in a plane-wave PAW code, using r²SCAN, a meta-GGA functional, with spin. DFT starts from a learned potential's guess (PET-MAD or PET-OMat) where that lies near the starting structure, and from the starting structure too where the guess goes far. A few collinear magnetic orders are tried wherever a moment survives, and the relaxation keeps the starting symmetry unless such an order lowers it. All this is at 0 K, for perfectly ordered crystals, without zero-point energy, spin–orbit coupling, a Hubbard U or long-range dispersion forces."}, "values": {"volume_Å3_per_atom": 10.99, "density_g_per_cm3": 3.27, "formation_energy_eV_per_atom": -3.194, "cohesive_energy_eV_per_atom": 6.21, "band_gap_eV": 5.96, "least_direct_gap_eV": 5.96, "magnetic_order": "none"}, "structure": {"cell": {"a": 9.759, "b": 8.907, "c": 5.26, "beta": 105.99}, "sites": [["Ca", "4e", 0, 0.1993, 0.25], ["Mg", "4e", 0, 0.5913, 0.25], ["Si", "8f", 0.2136, 0.0935, 0.7691], ["O", "8f", 0.1156, 0.4123, 0.1425], ["O", "8f", 0.1382, 0.2505, 0.6799], ["O", "8f", 0.1494, 0.0174, 0.0028]], "relaxed_in": "r²SCAN", "starting_structure": "a measured one from the Crystallography Open Database", "before_relaxation": {"space_group": "C2/c", "cell": {"a": 9.74, "b": 8.917, "c": 5.25, "beta": 105.87}, "sites": [["Ca", "4e", 0, 0.1985, 0.25], ["Mg", "4e", 0, 0.5919, 0.25], ["Si", "8f", 0.2138, 0.0932, 0.7706], ["O", "8f", 0.1155, 0.4131, 0.1419], ["O", "8f", 0.1391, 0.2502, 0.6822], ["O", "8f", 0.1493, 0.0174, 0.0046]]}}, "measured": ["Measured at an unlisted temperature: a = 9.740 Å, b = 8.917 Å, c = 5.250 Å and β = 105.87° (Thompson and Downs, American Mineralogist, 2007; COD 1000007). The relaxed volume is 0.2% larger. In the measured cell, the relaxed fractional coordinates put every atom within 0.02 Å of its measured place."], "notes_on_the_results": {"notes": ["Relaxed CaMgSi₂O₆: space group C2/c, 20 atoms in the primitive cell, 10.99 Å³ per atom, 3.27 g/cm³", "Neighbours: Ca has 8 O at 2.34 to 2.74 Å. Mg has 6 O (2 at 2.05, 2 at 2.06 and 2 at 2.12 Å) [MgO₆ octahedron, angles 82 to 94°]. Si has 4 O at 1.59 to 1.69 Å [SiO₄ tetrahedron, angles 104 to 118°]. O1 has 1 Si at 1.60 Å, 2 Mg at 2.06 and 2.12 Å and 1 Ca at 2.35 Å. O2 has 1 Si at 1.59 Å, 1 Mg at 2.05 Å and 1 Ca at 2.34 Å. O3 has 2 Si at 1.67 and 1.69 Å (136° apart) and 2 Ca at 2.56 and 2.74 Å. The shortest Ca–Si distance is 3.09 Å, Mg–Mg 3.09 Å, Si–Si 3.11 Å, Mg–Si 3.21 Å and Ca–Mg 3.22 Å.", "Formation energy: −3.194 eV per atom, from fcc Ca (space group Fm-3m), hcp Mg (space group P6_3/mmc), Si (space group Fd-3m) and O₂ molecules.", "Magnetism: no moments survive from a start with parallel spins.", "Band gap (r²SCAN): 5.96 eV, direct, at Γ."]}, "run_times": {"this_calculation": ["r²SCAN single point (20 atoms, 45 k-points, spin-polarised): 43 s on 4 vCPUs (Intel Xeon).", "r²SCAN single point (20 atoms, 168 k-points): 4 s on 16 vCPUs (AMD EPYC).", "r²SCAN relaxation (20 atoms, 45 k-points, 7 steps): 24 s on 16 vCPUs (Intel Xeon).", "r²SCAN single point with band energies (20 atoms, 45 k-points, bands at 105 k-points): 6 s on 16 vCPUs (AMD EPYC).", "r²SCAN single point with band energies (20 atoms, 45 k-points, bands at 6 k-points): 11 s on 4 vCPUs (Intel Xeon).", "Together these used 13 vCPU-minutes."]}}